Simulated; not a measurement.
{"film": "hydrogenated amorphous silicon carbonitride (SiCN:H) with 21% H", "guest": "Sb", "method": "Plane-wave PAW DFT in our DFT code, at Γ, in fixed periodic cells with one added atom of the guest. Many starts were proposed by a learned potential, and r²SCAN found every structure here, with a cutoff of 330 eV, coarse grids and a held total spin. Energies are single points at those structures, with a free spin and the program's search for lower electronic states, in r²SCAN, r²SCAN+rVV10 and PBEsol at 570 eV, and in HSE06 and DD-PBE0 at 510 eV. (The cutoffs are smooth, and the program's warnings quote their upper ends, 10% higher.) Another method may prefer another site, spin or path than r²SCAN's. DD-PBE0 is PBE0 with 1/ε∞ of exact exchange, here 0.23. A full shell with a wide gap was tested for a magnetic state only in r²SCAN. There is no spin–orbit coupling, and no thermal or zero-point term. A cell's highest filled and lowest empty Kohn–Sham levels are given where they lie at the guest, shifted for its images, which can put them outside the gap.", "cells": "The film is modelled by 5 periodic cells, with no surface, which were chosen from 12 for a low energy and a wide gap. The learned potential PET-MAD-S 1.6 then relaxed each, with or without a brief anneal, and kept whichever of 60 or more local disturbances lowered it, and r²SCAN+rVV10 relaxed it to zero stress. This record uses 2 of them. Once relaxed, the first has one twofold N.", "check_against_measurements": "We found no measured energy of solution or charge level to check these against. Ten ions' bonds in silica, two silicate glasses and As₂Se₃ were a mean of 3.7% from those in X-ray absorption, and mostly too long, which missed our mark of 3%. The measured ions have compensating charges nearby, which these lack, and six are in a glass of another composition.", "known_errors": "Cells scatter by a median 0.14 eV, and in 10 trials another seed's first search moved the stablest energy by a mean of 0.15 eV (each about 6% of a typical one), and at worst by 0.65 eV. In cells four times as large, 9 energies at charge +1 moved by a mean of 0.02 eV (about 1%), 16 at +2 by 0.10 eV (2%), and 10 at higher charges by 0.25 eV (5%), and at worst by 0.53 eV. About a tenth of charged sites have a potential that is centred away from the guest, and can be further off. VASP's r²SCAN, at the same structures, differed from 21 energies of solution by a mean of 0.04 eV (1.5%). A search twice as hard found a site over 0.1 eV lower for 16 of 81 charges, and ended that much higher for 3. Real films have rarer and deeper sites, and other defects, than a few small cells do, and their density may differ.", "film_alone": {"atoms_in_a_cell": {"Si": 46, "N": 32, "C": 26, "H": 28}, "density_g_per_cm3": 2.51, "r²SCAN_permittivity_at_Γ_as_a_median_of_three_cells": {"static": 7.48, "optical": 4.29}, "gap_at_Γ_eV": {"r²SCAN": 3.16, "r²SCAN+rVV10": 3.14, "PBEsol": 2.68, "HSE06": 3.91, "DD-PBE0": 4.5}, "flaws_summed_over_these_cells": {"N with 2 bonds": 1, "C with 5 bonds": 1, "Si with 5 bonds": 1, "N with 4 bonds": 1}}, "definitions": "An energy of solution is that of moving one atom from its own crystal (rhombohedral Sb, relaxed in each semilocal method on a dense mesh), or from the vacuum, to the lowest site found in a cell. Any electrons go to or from the middle of that method's gap. A real contact sets another Fermi level, and each eV higher adds the charge × 1 eV, so a negative energy needn't mean that the metal dissolves. A charge is the whole cell's, and needn't be the guest's oxidation state. Its images are corrected by Kumagai and Oba's scheme. Charges from −1 to +4 were tried. A learned potential relaxed over 100 starts in a cell, in its voids and its bonds, and at each charge r²SCAN relaxed the lowest few and some others. The guest replaces no atom, so a slow reaction with the film could end lower. A charge has values only if r²SCAN leaves no loose electron, hole or spin in the film in at least half of the cells, though the film's own bonds may take up or give a pair of electrons. A level under 0 or over the gap lies in a band. Two of the film's atoms count as bonded up to 0.33 Å over their covalent radii's sum, unless both are Si, Ge, B or P and they share two or more N, O or C neighbours. A bond is listed as broken or made only if their distance also changes by over 0.5 Å, and a metal's contacts with metals, Si or Ge aren't listed.", "stablest_charge_at_mid-gap": {"r²SCAN": "−1", "r²SCAN+rVV10": "−1", "PBEsol": "−1", "HSE06": "+1", "DD-PBE0": "+1"}, "references'_moments_μB": {"the_free_atom": 3.0}, "mean_charge_levels_over_the_valence_edge_eV": {"r²SCAN": {"+4/+3": -0.83, "+3/+2": -0.29, "+2/+1": 0.03, "+1/0": 1.52, "0/−1": 1.56}, "r²SCAN+rVV10": {"+4/+3": -0.82, "+3/+2": -0.28, "+2/+1": 0.05, "+1/0": 1.51, "0/−1": 1.56}, "PBEsol": {"+4/+3": -0.8, "+3/+2": -0.23, "+2/+1": -0.09, "+1/−1": 1.33}, "HSE06": {"+4/+3": -0.31, "+3/+2": 0.34, "+2/+1": 0.37, "+1/−1": 2.05}, "DD-PBE0": {"+4/+3": -0.02, "+3/+2": 0.64, "+2/+1": 0.66, "+1/−1": 2.34}}, "methods_agree_on": {"the_stablest_charge": false, "the_sign_from_its_crystal": true, "the_sign_from_the_free_atom": true}, "by_charge": {"+4": {"mean_from_its_crystal_eV": {"r²SCAN": 6.47, "r²SCAN+rVV10": 6.2, "PBEsol": 5.8}, "mean_from_the_free_atom_eV": {"r²SCAN": 3.93, "r²SCAN+rVV10": 3.41, "PBEsol": 2.7, "HSE06": 3.58, "DD-PBE0": 3.57}, "r²SCAN_lowest_sites": {"cell 1": {"charge_correction_in_that_eV": 3.03, "film's_bonds_changed": {"broken": {"Si–N": 1, "Si–H": 1, "Si–C": 1, "C–H": 1}, "made": {"Si–C": 1, "Si–N": 2, "N–H": 1, "C–H": 1}}, "neighbours_Å": "N 2.31, N 2.43", "guest's_Bader_charge_e": 1.16, "cell's_moment_μB": 1.0, "guest's_Hirshfeld_moment_μB": 0.7, "highest_filled_level": {"over_the_film's_valence_edge_eV": -1.72, "share_on_the_guest": 0.48}, "lowest_empty_level": {"over_the_film's_valence_edge_eV": -0.21, "share_on_the_guest": 0.56}}, "cell 2": {"from_its_crystal_eV": 7.11, "charge_correction_in_that_eV": 2.49, "film's_bonds_changed": {"broken": {"Si–N": 1, "Si–C": 1}, "made": {"Si–N": 2}}, "neighbours_Å": "N 2.07, C 2.25, N 2.36", "guest's_Bader_charge_e": 1.41, "cell's_moment_μB": 1.0}}}}, "doubts": ["Some of these results are doubtful; see the notes after them."], "notes_on_the_results": {"doubts": ["No lower charge than the stablest was tried.", "At charge −1 in cell 1, the guest binds to or undoes a flaw of the cell's own (C with 5 bonds, N with 2 bonds), which may hold some of the charge, and may be rarer in a real film.", "At charge −1 in cell 2, the guest binds to or undoes a flaw of the cell's own (N with 4 bonds), which may hold some of the charge, and may be rarer in a real film.", "At charge 0 in cell 1, the guest binds to or undoes a flaw of the cell's own (C with 5 bonds, N with 2 bonds), which may hold some of the charge, and may be rarer in a real film.", "At charge 0 in cell 1, the charge may only just stay at the guest, as it didn't in the search's first look, which can have been at another site.", "At charge 0 in cell 2, the guest binds to or undoes a flaw of the cell's own (N with 4 bonds), which may hold some of the charge, and may be rarer in a real film.", "At charge +1 in cell 1, the guest binds to or undoes a flaw of the cell's own (C with 5 bonds), which may hold some of the charge, and may be rarer in a real film.", "At charge +1 in cell 1, a site that was lower only by the film's own settling was passed over.", "At charge +1 in cell 1, the film ends 0.73 eV lower in r²SCAN once the guest is taken out again, and that gain isn't counted.", "At charge +1 in cell 2, the guest binds to or undoes a flaw of the cell's own (N with 4 bonds), which may hold some of the charge, and may be rarer in a real film.", "At charge +1, the cells' sites rank quite differently in PBEsol than in r²SCAN, so the mean there is probably too high, and its levels unsure.", "At charge +2 in cell 1, the guest binds to or undoes a flaw of the cell's own (C with 5 bonds), which may hold some of the charge, and may be rarer in a real film.", "At charge +2 in cell 1, a site that was lower only by the film's own settling was passed over.", "At charge +2 in cell 1, the film ends 0.73 eV lower in r²SCAN once the guest is taken out again, and that gain isn't counted.", "At charge +2 in cell 2, the guest binds to or undoes a flaw of the cell's own (N with 4 bonds), which may hold some of the charge, and may be rarer in a real film.", "At charge +3 in cell 1, the guest binds to or undoes a flaw of the cell's own (C with 5 bonds, N with 2 bonds), which may hold some of the charge, and may be rarer in a real film.", "At charge +3 in cell 1, the film ends 2.00 eV lower in r²SCAN once the guest is taken out again, and that gain isn't counted.", "At charge +4 in cell 1, the guest binds to or undoes a flaw of the cell's own (N with 2 bonds), which may hold some of the charge, and may be rarer in a real film.", "At charge +4 in cell 1, the film ends 0.61 eV lower in r²SCAN once the guest is taken out again, and that gain isn't counted.", "At charge +4 in cell 2, in r²SCAN, r²SCAN+rVV10, PBEsol, HSE06 and DD-PBE0, a hole lies in the film, or in a new bond between its anions."]}, "run_times": ["the guest's starting places, by geometry alone, 2 runs: 12 to 14 s each on 4 vCPUs (AMD EPYC 9755).", "relaxations with a learned potential, and not DFT, 24 runs (133 atoms): 3 to 27 s each on one shared H100.", "relaxations at each charge, in r²SCAN at the searches' cutoff, in our DFT code, 2 runs (133 atoms): 169 to 217 s each on one H100.", "single points in r²SCAN, then r²SCAN+rVV10, then PBEsol, with the search for lower states, in our DFT code, 14 runs (132 to 133 atoms): 62 to 359 s each on 8 vCPUs (AMD EPYC, AMD EPYC 9755).", "single points in HSE06, then DD-PBE0, with the search for lower states, in our DFT code, 2 runs (132 atoms): 12 s each on one H200.", "relaxations at each charge, in r²SCAN at the searches' cutoff, in our DFT code (133 atoms): 1,119 s on 4 vCPUs (AMD EPYC 9755).", "relaxations of the film with the guest taken out, in r²SCAN at the searches' cutoff, in our DFT code, 6 runs (132 atoms): 95 to 793 s each on 4 vCPUs (AMD EPYC 9755).", "single points in r²SCAN, with the search for lower states, in our DFT code, 6 runs (132 atoms): 52 to 305 s each on 8 vCPUs (AMD EPYC 9755).", "single points in HSE06, then DD-PBE0, with the search for lower states, in our DFT code, 12 runs (133 atoms): 21 to 36 s each on one H100.", "the free atom in r²SCAN, in our DFT code (1 atoms): 38 s on 8 vCPUs (AMD EPYC).", "the free atom in r²SCAN+rVV10, in our DFT code (1 atoms): 64 s on 8 vCPUs (AMD EPYC).", "the free atom in PBEsol, in our DFT code (1 atoms): 25 s on 8 vCPUs (AMD EPYC).", "the free atom in HSE06, in our DFT code (1 atoms): 30 s on 8 vCPUs (AMD EPYC).", "the free atom in DD-PBE0, in our DFT code (1 atoms): 101 s on 8 vCPUs (Intel Xeon).", "the guest's own crystal, relaxed in r²SCAN, in our DFT code (2 atoms): 23 s on 8 vCPUs (AMD EPYC).", "the guest's own crystal, relaxed in r²SCAN+rVV10, in our DFT code (2 atoms): 21 s on 8 vCPUs (AMD EPYC).", "the guest's own crystal, relaxed in PBEsol, in our DFT code (2 atoms): 15 s on 8 vCPUs (AMD EPYC)."]}